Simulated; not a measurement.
{"formula": "MgV4Se8", "space_group": "C2/m", "property": "band gap", "method": {"name": "HSE06, without phonons or spin–orbit coupling", "program": "dft", "known_error": "In our tests on 44 magnetic insulators of 3d metals, HSE06 missed the measured gap, mostly an edge of absorption, by 0.7 eV on average, and was usually too wide."}, "notes": ["The least direct gap is taken within one spin.", "HSE06 can open a false gap in a magnetic chalcogenide, pnictide or intermetallic compound of V, Cr, Fe, Co or Ni that is really a metal, or make a real gap far too wide: in one of our tests three times the measured one.", "Coordinates of k are in the reciprocal axes of the conventional cell.", "The remaining notes are on the crystal's structure and ground state.", "Without a U, r²SCAN can turn an insulating sulfide or selenide with moments into a metal, as r²SCAN did GaV₄S₈ in our tests, though most such metals had no gap in HSE06 either.", "r²SCAN can give a metal moments that are too large, or that the real one lacks, and can choose the wrong order."], "values": {"band_gap_eV": 0.15, "gap_type": "indirect", "valence_top_at": "Γ", "conduction_bottom_at": "zone-boundary point k = (0, 0, 0.5)", "least_direct_gap_eV": 0.29, "least_direct_gap_at": "Γ"}, "structure": {"cell": {"a": 12.196, "b": 7.196, "c": 8.63, "beta": 133.32}, "sites": [["Mg", "2a", 0, 0, 0], ["V", "4h", 0, 0.2806, 0.5], ["V", "4i", 0.2759, 0, 0.5104], ["Se", "4i", 0.011, 0, 0.7005], ["Se", "4i", 0.4489, 0, 0.2361], ["Se", "8j", 0.2191, 0.2527, 0.266]], "relaxed_in": "r²SCAN", "starting_structure": "a calculated one from the Alexandria database"}, "ground_state": {"method": "r²SCAN", "program": "dft", "energy_above_hull_meV_per_atom": 18, "band_gap_eV": 0.0, "magnetic_order": "ferromagnetic"}, "notes_on_the_results": {"notes": ["Both edges belong to the majority spin."]}, "run_times": {"this_property": ["HSE06 single point with band energies, 4 runs (13 atoms, 60 k-points, spin-polarised): from 1.9 min (bands at 5 k-points) to 3.3 min (bands at 11 k-points) on 16 vCPUs (AMD EPYC), summing to 10 min.", "PBEsol+U single point, 6 runs (13 atoms, 2×2×2 k-mesh, spin-polarised): 6 to 12 s each on 4 vCPUs, summing to 48 s.", "PBEsol+U search for the lowest filling of the orbitals (13 atoms, 2×2×2 k-mesh, spin-polarised, light settings): 4.1 min on 4 vCPUs (Intel Xeon Platinum 8259CL).", "Together these used 3.1 vCPU-hours."]}}